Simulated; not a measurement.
{"title": "H₂S(g) → SH* + H*, at two atoms of one trimer (bare As and bare As) on InAs(111)B-2×2", "sort": "dissociative adsorption", "process": "epitaxy on InAs from the vapour, or its doping, pretreatment or contamination", "equation": "H₂S(g) → SH* + H*", "surface": "InAs(111)B-2×2: one As trimer and one rest atom in each 2×2 unit. It is clean. The site is two atoms of one trimer (As and As), which are bare. In the equation, * marks a group on the surface.", "molecules": ["hydrogen sulfide"], "series": [{"series": "dissociative adsorption, as the reaction changes (crystal: InAs; face: (111)B-2×2; cover of the other sites: none; at two atoms of one trimer (bare As and bare As))", "what_changes": "the reaction", "here": "H₂S(g) → SH* + H*"}, {"series": "dissociative adsorption, as the crystal changes (reaction: H₂S(g) → SH* + H*; face: (111)B-2×2; cover of the other sites: none; at two atoms of one trimer (bare As and bare As))", "what_changes": "the crystal", "here": "InAs"}, {"series": "dissociative adsorption, as the face changes (reaction: H₂S(g) → SH* + H*; crystal: InAs; cover of the other sites: none)", "what_changes": "the face", "here": "(111)B-2×2, at two atoms of one trimer (bare As and bare As)"}], "method": {"slab": "The slab has 6 atomic layers, and was built at the bulk's r²SCAN+rVV10 lattice constants. Its lowest two layers are held, as is the underside's ending of H on three dangling bonds in four and AsH₃ on the fourth. The top's reconstruction and cover were chosen, and weren't tested against others. For this record DFT relaxed all but the 45 held atoms of the slab's 102 (In₃₆As₄₈H₁₈), in a periodic cell of 14.90 by 14.90 Å at 60° (1.92 nm²) that is 30 Å high.", "dft": "Plane-wave PAW DFT in our DFT code, with a cutoff of 510 eV (around which the plane waves fade out), a 2×2 mesh of k-points shifted from Γ by 0.5 and 0.5 of a step, Gaussian smearing of 0.02 eV and a dipole correction. Each gas is one molecule in a box, at the same cutoff. Structures were converged on r²SCAN+rVV10's own forces, to 0.03 eV/Å unless a doubt says otherwise, by our optimiser, in which a learned potential only chooses the next point. Each energy is then a single point with a search for lower electronic states, magnetic ones included. The values in HSE06-D3(BJ), rev-vdW-DF2, RPBE and ωB97M-V are such single points on r²SCAN+rVV10's structures, and not those methods' own minima or saddles. RPBE has no dispersion term, so can put a state that dispersion binds, as it does a large adsorbed molecule, far too high.", "search": "Paths were searched with the potential PET-MAD (PET-MAD-S 1.6, learned from r²SCAN without spin), with D3(BJ) added. From 2 choices of reacting atoms it relaxed 106 poses with the bonds half made, tried to climb from 12 of them to saddles, and drove the bonds from 10 other starts, and found 21 paths, repeats included. 3 of the lowest paths were then tried in DFT. The record gives one that runs downhill from the gas if there is one, and otherwise the lowest, preferring those without side reactions. Each saddle has a negative curvature in DFT, and was followed down on both sides. A lower path, or another reaction altogether, may exist. Any barrier between the gas and the path's start wasn't searched for in DFT.", "zero_point_terms": "They are harmonic, from the vibrations of 8 atoms at and around the reacting bonds, with all the others held. Each is for r²SCAN+rVV10's own states, and needn't suit a method whose value is between others.", "warnings": "The optimiser's points go through the program's interface for dynamics, which can warn of a trajectory's energy whenever the search jumps to an unrelated structure. A real change of electronic state at a given structure shows against its single point, and is then listed as a doubt."}, "known_errors": ["This sort of step missed our check against measurements. Against 3 measured activation energies of hydrides' and HCl's sticking on Si(001) and Ge(001), with zero-point terms added and the lowest of our mechanisms for each, r²SCAN+rVV10 was off by 0.33 eV on average (98% of their mean size), and too low in each. On the same structures the error was 0.26 eV (77%) in HSE06-D3(BJ), 0.21 eV (62%) in rev-vdW-DF2, 0.19 eV (57%) in RPBE. An apparent activation energy of sticking is only a rough measure of the saddle's energy from the gas.", "In 94 random steps of this kind, a second search with two to four times the tries found a path more than 0.1 eV lower, or one with no barrier, in 6, where barriers averaged 1.0 eV. Six slower ones hadn't ended, and neither search can find a mechanism that wasn't among its routes.", "On our structures, mostly of non-metals, VASP's single points repeated 133 of r²SCAN+rVV10's barriers to 0.008 eV on average (1% of their mean size), and 159 reaction energies to 0.012 eV (1%). A finer k-mesh moved such values by under 0.01 eV on average (under 1%), and by 0.17 eV at most.", "Energies are electronic ones, extrapolated to no smearing, with no zero-point, thermal or entropy terms and no spin–orbit coupling. They hold for this slab and coverage, and the slab's size wasn't varied for this case."], "doubts": ["Some of these results are doubtful; see the notes after them."], "reacting_bonds": {"site_and_mechanism": "SH goes to a surface As atom and H to the other", "bonds_to_form": ["S103–As97", "H104–As98"], "bonds_to_break": ["S103–H104"], "bonds_free_to_break_or_stay": ["As97–As98"]}, "outcome": "One saddle was found on the path.", "values": [{"quantity": "barrier", "definition": "The energy of the saddle less that of the adsorbed complex. The path itself starts 0.08 eV above the latter, and no barrier between those two was calculated.", "eV": {"r²SCAN+rVV10": 1.6, "HSE06-D3(BJ)": 1.73, "rev-vdW-DF2": 1.46, "RPBE": 1.39, "ωB97M-V": 2.04}, "agreement": "The slab's 4 methods with dispersion span 0.58 eV, or 36% of r²SCAN+rVV10's value.", "zero_point_term_to_add_eV": {"r²SCAN+rVV10": -0.06}}, {"quantity": "saddle's energy from the gas", "definition": "The energy of the saddle less that of the reactants apart. It's negative where the saddle lies below the gas's level.", "eV": {"r²SCAN+rVV10": 1.36, "HSE06-D3(BJ)": 1.4, "rev-vdW-DF2": 1.25, "RPBE": 1.55, "ωB97M-V": 1.77}, "agreement": "The slab's 4 methods with dispersion agree on the sign, and span 0.52 eV, or 38% of r²SCAN+rVV10's value. RPBE, without dispersion, has the same sign as r²SCAN+rVV10.", "zero_point_term_to_add_eV": {"r²SCAN+rVV10": -0.02}}, {"quantity": "reverse barrier", "definition": "The energy of the saddle less that of the path's end.", "eV": {"r²SCAN+rVV10": 0.25, "HSE06-D3(BJ)": 0.29, "rev-vdW-DF2": 0.19, "RPBE": 0.21, "ωB97M-V": 0.6}, "agreement": "The slab's 4 methods with dispersion span 0.41 eV, or 164% of r²SCAN+rVV10's value.", "zero_point_term_to_add_eV": {"r²SCAN+rVV10": -0.06}}, {"quantity": "largest rise", "definition": "Each method's own largest rise from one state to a later one, between the reactants and the products, among the states that it calculated. In r²SCAN+rVV10 it's from the adsorbed complex to the saddle.", "eV": {"r²SCAN+rVV10": 1.6, "HSE06-D3(BJ)": 1.73, "rev-vdW-DF2": 1.46, "RPBE": 1.55, "ωB97M-V": 2.04}, "agreement": "The slab's 4 methods with dispersion span 0.58 eV, or 36% of r²SCAN+rVV10's value.", "zero_point_term_to_add_eV": {"r²SCAN+rVV10": -0.06}}, {"quantity": "adsorption energy", "definition": "The energy of the adsorbed complex less that of the reactants apart. It's negative where the gas binds, before it reacts. Only places near the reacting sites were searched.", "eV": {"r²SCAN+rVV10": -0.24, "HSE06-D3(BJ)": -0.33, "rev-vdW-DF2": -0.21, "RPBE": 0.16, "ωB97M-V": -0.27}, "agreement": "The slab's 4 methods with dispersion agree on the sign, and span 0.12 eV, or 50% of r²SCAN+rVV10's value. RPBE, without dispersion, has the opposite sign to r²SCAN+rVV10.", "zero_point_term_to_add_eV": {"r²SCAN+rVV10": 0.04}}, {"quantity": "reaction energy", "definition": "The energy of the path's end less that of the reactants apart. It's negative where the step releases energy. The product is the minimum in which this path ends, and may not be the lowest.", "eV": {"r²SCAN+rVV10": 1.11, "HSE06-D3(BJ)": 1.12, "rev-vdW-DF2": 1.06, "RPBE": 1.33, "ωB97M-V": 1.17}, "agreement": "The slab's 4 methods with dispersion agree on the sign, and span 0.11 eV, or 10% of r²SCAN+rVV10's value. RPBE, without dispersion, has the same sign as r²SCAN+rVV10.", "zero_point_term_to_add_eV": {"r²SCAN+rVV10": 0.04}}, {"quantity": "reaction energy to the lowest product found", "definition": "The same equation's energy, to the lowest product of a separate search over sites and conformers, which was built by rule and relaxed by DFT. No path to that product was calculated. This case's series take this value. Its route or site, before it relaxed: SH goes to a surface As atom and H to the other. In it As97 is bonded to S103, As4 and As99; As98 is bonded to H104, As6 and As99; S103 is bonded to H105 and As97; H104 is bonded to As98.", "eV": {"r²SCAN+rVV10": -0.2, "HSE06-D3(BJ)": -0.32, "rev-vdW-DF2": -0.15, "RPBE": 0.32, "ωB97M-V": -0.27}, "agreement": "The slab's 4 methods with dispersion agree on the sign, and span 0.17 eV, or 85% of r²SCAN+rVV10's value. RPBE, without dispersion, has the opposite sign to r²SCAN+rVV10."}], "rate_constants": {"about": "log₁₀ of rates in s⁻¹ over one saddle at one site, by harmonic transition-state theory. Each takes its method's energies, and r²SCAN+rVV10's quantum vibrations of the atoms that the zero-point terms cover, with those under 50 cm⁻¹ raised to that. The spread is that of the methods with dispersion. It isn't the whole error, since tunnelling, other paths, anharmonic motion and the other atoms' entropy are left out. None is given where a barrier is too low for the theory, or from a molecule that the method binds by under 3kT. They haven't been checked against measurements, and aren't rates of growth or etching.", "tables": [{"of": "From the gas over the saddle. It's for a free site and an ideal gas at 1 Torr, and holds while adsorbed molecules mostly desorb again. None is given where they would mostly fill the site.", "rates": [{"celsius": 400, "log10_per_second": {"r²SCAN+rVV10": -7.6, "HSE06-D3(BJ)": -7.9, "rev-vdW-DF2": -6.8, "RPBE": -9.0, "ωB97M-V": -10.6}, "spread_in_decades": 3.8}, {"celsius": 550, "log10_per_second": {"r²SCAN+rVV10": -5.6, "HSE06-D3(BJ)": -5.9, "rev-vdW-DF2": -5.0, "RPBE": -6.8, "ωB97M-V": -8.1}, "spread_in_decades": 3.1}, {"celsius": 700, "log10_per_second": {"r²SCAN+rVV10": -4.3, "HSE06-D3(BJ)": -4.5, "rev-vdW-DF2": -3.7, "RPBE": -5.2, "ωB97M-V": -6.4}, "spread_in_decades": 2.7}]}, {"of": "From the adsorbed complex over the saddle. The molecule can desorb instead, so this doesn't rank gases by how readily they react.", "rates": [{"celsius": 400, "log10_per_second": {"r²SCAN+rVV10": 0.1, "HSE06-D3(BJ)": -0.9, "rev-vdW-DF2": null, "RPBE": null, "ωB97M-V": -3.2}}, {"celsius": 550, "log10_per_second": {"r²SCAN+rVV10": null, "HSE06-D3(BJ)": 1.4, "rev-vdW-DF2": null, "RPBE": null, "ωB97M-V": -0.5}}, {"celsius": 700, "log10_per_second": {"r²SCAN+rVV10": null, "HSE06-D3(BJ)": 2.9, "rev-vdW-DF2": null, "RPBE": null, "ωB97M-V": null}}]}, {"of": "Backwards from the path's end over the saddle.", "rates": [{"celsius": 400, "log10_per_second": {"r²SCAN+rVV10": 11.1, "HSE06-D3(BJ)": 10.9, "rev-vdW-DF2": 11.6, "RPBE": 11.4, "ωB97M-V": 8.6}, "spread_in_decades": 3.0}, {"celsius": 550, "log10_per_second": {"r²SCAN+rVV10": 11.4, "HSE06-D3(BJ)": 11.2, "rev-vdW-DF2": 11.8, "RPBE": 11.7, "ωB97M-V": 9.3}, "spread_in_decades": 2.5}, {"celsius": 700, "log10_per_second": {"r²SCAN+rVV10": 11.6, "HSE06-D3(BJ)": 11.5, "rev-vdW-DF2": 12.0, "RPBE": 11.9, "ωB97M-V": 9.9}, "spread_in_decades": 2.1}]}]}, "states": {"about": "All of these are r²SCAN+rVV10's, unless a key names another method. An atom's number is its place in the cell, and a bonded neighbour is any atom within about 1.3 times the sum of the covalent radii, which at a saddle can be a mere contact. Energies count from the surface before the step, with any arriving gas far away. An imaginary wavenumber is from DFT's curvature along a direction that the optimiser's model gave, so its size is a lower limit. Stiff vibrations are the harmonic ones above 1300 cm⁻¹, of the atoms around the reacting bonds alone. Bader's charges are left out where their basins were doubtful, and on a slab with covalent bonds between like atoms, where their signs can mislead. Löwdin's are on another scale, and are too positive by the electrons that their orbitals miss, as their mean shows. A slab's gap and edges are those of the whole thin slab at its k-points, surface states and underside included, so they aren't the material's own. Those points omit Γ, so they can overstate even the slab's gap, and serve only to compare states. Where a molecule has no bound empty level, its LUMO is a state of its box. The dipole is the whole cell's, and is positive where its positive end is on top.", "in_order": [{"state": "the surface before the step", "is": "a minimum", "lengths_Å": {"As97–As98": 2.49}, "bonded_neighbours_Å": {"As97": "As4 2.45, As98 2.49, As99 2.50", "As98": "As6 2.45, As99 2.49, As97 2.49"}, "loewdin_charges_e": {"As97": 0.08, "As98": 0.08, "mean of all atoms": 0.03}, "gap_eV": {"r²SCAN+rVV10": 1.37, "HSE06-D3(BJ)": 1.68}, "band_edges_from_the_vacuum_eV": {"r²SCAN+rVV10": {"highest_filled": -5.44, "lowest_empty": -4.07}, "HSE06-D3(BJ)": {"highest_filled": -5.61, "lowest_empty": -3.93}}, "dipole_e_Å": -1.62}, {"state": "the arriving gas", "is": "a molecule of H₂S", "lengths_Å": {"S103–H104": 1.34}, "stiff_vibrations_per_cm": [2704, 2718], "bonded_neighbours_Å": {"S103": "H104 1.34, H105 1.34", "H104": "S103 1.34"}, "loewdin_charges_e": {"S103": -0.18, "H104": 0.17, "mean of all atoms": 0.05}, "homo_lumo_gap_eV": {"r²SCAN+rVV10": 6.17, "HSE06-D3(BJ)": 6.45}}, {"state": "the adsorbed complex", "is": "a minimum off the path, the lowest that was found with the gas whole, which may lie at another site", "energy_eV": -0.24, "lengths_Å": {"S103–H104": 1.34, "S103–As102": 3.46, "S103–As2": 3.51}, "stiff_vibrations_per_cm": [2667, 2685], "bonded_neighbours_Å": {"As2": "In16 2.60, In23 2.60, In14 2.61", "As102": "As12 2.45, As101 2.49, As100 2.49", "S103": "H104 1.34, H105 1.35", "H104": "S103 1.34"}, "loewdin_charges_e": {"As2": -0.27, "As102": 0.08, "S103": -0.15, "H104": 0.15, "mean of all atoms": 0.03}, "gap_eV": {"r²SCAN+rVV10": 1.37, "HSE06-D3(BJ)": 1.68}, "dipole_e_Å": -1.52}, {"state": "the path's start", "is": "a minimum", "energy_eV": -0.15, "lengths_Å": {"S103–As97": 3.71, "H104–As98": 3.49, "S103–H104": 1.34, "As97–As98": 2.5}}, {"state": "the saddle", "is": "a saddle", "energy_eV": 1.36, "lengths_Å": {"S103–As97": 2.6, "H104–As98": 1.57, "S103–H104": 2.15, "As97–As98": 2.45}, "angles_deg": {"H104–S103–As97": 76, "As98–As97–S103": 77, "S103–H104–As98": 114, "As97–As98–H104": 91}, "imaginary_wavenumber_per_cm": 506, "stiff_vibrations_per_cm": [1805, 2666], "bonded_neighbours_Å": {"As97": "As98 2.45, As99 2.53, As4 2.77, S103 2.60", "As98": "H104 1.57, As6 2.42, As97 2.45, As99 2.48", "S103": "H105 1.35, As97 2.60", "H104": "As98 1.57"}, "loewdin_charges_e": {"As97": 0.22, "As98": 0.27, "S103": -0.27, "H104": 0.09, "mean of all atoms": 0.03}, "gap_eV": {"r²SCAN+rVV10": 1.4, "HSE06-D3(BJ)": 1.71}, "dipole_e_Å": -1.63}, {"state": "the path's end", "is": "a minimum", "energy_eV": 1.11, "lengths_Å": {"S103–As97": 2.29, "H104–As98": 1.51, "S103–H104": 3.2, "As97–As98": 2.47}, "stiff_vibrations_per_cm": [2187, 2659], "bonded_neighbours_Å": {"As97": "S103 2.29, As98 2.47, As99 2.53", "As98": "H104 1.51, As6 2.40, As99 2.46, As97 2.47", "S103": "H105 1.35, As97 2.29", "H104": "As98 1.51"}, "loewdin_charges_e": {"As97": 0.29, "As98": 0.3, "S103": -0.19, "H104": 0.07, "mean of all atoms": 0.03}, "gap_eV": {"r²SCAN+rVV10": 1.34, "HSE06-D3(BJ)": 1.67}, "dipole_e_Å": -1.3, "other_bonds_since_the_reactants": "As4–As97 parted"}]}, "structures": {"about": "Positions in Å of the reacting groups and the atoms that hold them, with the vacuum along +z. The slab is periodic in its plane, so two bonded atoms may be printed a cell apart. The minima and saddles are r²SCAN+rVV10's.", "the path's start": "As4 8.76 2.27 16.89; As6 12.28 4.30 16.89; As97 9.21 3.06 19.17; As98 11.38 4.31 19.17; As99 9.21 5.56 19.16; S103 9.94 4.24 22.61; H104 11.14 4.85 22.60; H105 10.51 3.04 22.42", "the saddle": "As4 8.72 2.22 17.17; As6 12.36 4.32 16.77; As97 9.25 3.40 19.63; As98 11.35 4.47 18.96; As99 9.33 5.89 19.19; S103 10.16 4.37 21.86; H104 11.77 4.64 20.47; H105 10.66 3.16 22.16", "the path's end": "As4 8.71 2.16 17.32; As6 12.36 4.33 16.76; As97 9.33 3.96 19.99; As98 11.43 4.73 18.93; As99 9.57 6.33 19.13; S103 9.87 4.84 22.03; H104 12.36 5.14 20.04; H105 10.15 3.64 22.57"}, "notes_on_the_results": {"doubts": ["By the path's end, As4–As97 parted too. The equation doesn't show that, and the energies include it."]}, "run_times": ["relaxations with the learned potential PET-MAD and D3(BJ) (102 atoms): 26 s on 8 vCPUs (AMD EPYC).", "search for the step's paths with the learned potential PET-MAD and D3(BJ) (105 atoms): 425 s on 16 vCPUs (AMD EPYC).", "r²SCAN+rVV10 relaxation in our DFT code, with the learned potential PET-MAD choosing the steps, 10 runs (102 to 105 atoms): 94 to 493 s each on 16 vCPUs (AMD EPYC, Intel Xeon).", "r²SCAN+rVV10 single point in our DFT code, with a search for lower electronic states, 13 runs (102 to 105 atoms): 202 to 371 s each on 16 vCPUs (AMD EPYC).", "r²SCAN+rVV10 relaxation of a molecule in our DFT code, with the learned potential PET-MAD choosing the steps (3 atoms): 16 s on 8 vCPUs (AMD EPYC).", "r²SCAN+rVV10 single point of a molecule in our DFT code, with a search for lower electronic states (3 atoms): 17 s on 8 vCPUs (AMD EPYC).", "r²SCAN+rVV10 search for saddles and their ends in our DFT code, with the learned potential PET-MAD choosing the steps (105 atoms): 1,610 s on 16 vCPUs (AMD EPYC).", "search for the lowest product with the learned potential PET-MAD and D3(BJ) (105 atoms): 159 s on 16 vCPUs (Intel Xeon).", "rev-vdW-DF2 single point in our DFT code, with a search for lower electronic states, 2 runs (102 to 105 atoms): 129 to 278 s each on 16 vCPUs (AMD EPYC, Intel Xeon 6975P-C).", "RPBE single point in our DFT code, with a search for lower electronic states, 2 runs (102 to 105 atoms): 130 to 317 s each on 16 vCPUs (AMD EPYC, Intel Xeon 6975P-C).", "HSE06-D3(BJ) single point in our DFT code, with a search for lower electronic states (105 atoms): 44 s on one H100.", "ωB97M-V single point in our DFT code, with a search for lower electronic states (105 atoms): 151 s on one H100.", "rev-vdW-DF2 single point of a molecule in our DFT code, with a search for lower electronic states (3 atoms): 11 s on 8 vCPUs (AMD EPYC).", "RPBE single point of a molecule in our DFT code, with a search for lower electronic states (3 atoms): 8 s on 8 vCPUs (AMD EPYC).", "HSE06-D3(BJ) single point of a molecule in our DFT code, with a search for lower electronic states (3 atoms): 14 s on 8 vCPUs (AMD EPYC).", "ωB97M-V single point of a molecule in our DFT code, with a search for lower electronic states (3 atoms): 28 s on 8 vCPUs (AMD EPYC).", "HSE06-D3(BJ) single point in our DFT code, with a search for lower electronic states (102 atoms): 40 s on one H200.", "ωB97M-V single point in our DFT code, with a search for lower electronic states (102 atoms): 136 s on one H200.", "rev-vdW-DF2 single points on 3 structures in our DFT code, with a search for lower electronic states (105 atoms): 430 s on 16 vCPUs (AMD EPYC).", "RPBE single points on 3 structures in our DFT code, with a search for lower electronic states (105 atoms): 421 s on 16 vCPUs (AMD EPYC).", "HSE06-D3(BJ) single points on 3 structures in our DFT code, with a search for lower electronic states (105 atoms): 119 s on one H200.", "ωB97M-V single points on 3 structures in our DFT code, with a search for lower electronic states (105 atoms): 426 s on one H200.", "r²SCAN+rVV10 force constants by finite differences in our DFT code, 4 runs (102 to 105 atoms): 700 to 1,408 s each on 16 vCPUs (AMD EPYC).", "r²SCAN+rVV10 force constants by finite differences in our DFT code (3 atoms): 31 s on 8 vCPUs (AMD EPYC)."]}